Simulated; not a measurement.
{"formula": "Co7NiSi16", "space_group": "Fm-3m", "property": "vacancy", "of": {"defect": "Ni vacancy", "charge": 0}, "method": {"name": "r²SCAN supercell, relaxed in a fixed cell", "program": "dft", "known_error": "In 25 pure metals the vacancy's energy was 0.3 eV from the measured one on average and up to 1.1 eV off; no alloy or metallic compound was checked, and of magnetic compounds only two oxides, whose O vacancies were 0.3 and 0.9 eV too high."}, "notes": ["It is in a supercell of 96 atoms that repeats every 10.6 Å.", "In the compound the chemical potential of Ni is at most its element's, and wherever it is lower, the vacancy costs less by as much."], "values": {"formation_energy_with_its_atom_put_in_its_element_eV": 2.42, "the_same_with_no_atom_moved_eV": 2.59, "element_as": "ferromagnetic fcc Ni (space group Fm-3m)", "change_of_net_moment_muB": 0.0}, "structure": {"cell": {"a": 10.639}, "sites": [["Co", "4a", 0, 0, 0], ["Co", "24d", 0, 0.25, 0.25], ["Ni", "4b", 0.5, 0.5, 0.5], ["Si", "32f", 0.1248, 0.1248, 0.1248], ["Si", "32f", 0.3737, 0.3737, 0.3737]], "relaxed_in": "r²SCAN", "starting_structure": "an ordered model of a disordered alloy, made by putting other elements into a structure from the Materials Project or the Crystallography Open Database and relaxing it with the learned potential PET-OMat"}, "ground_state": {"method": "r²SCAN", "program": "dft", "energy_above_hull_meV_per_atom": 0, "magnetic_order": "none"}, "notes_on_the_results": {"notes": ["Relaxing moves the nearest atoms: 8 Si by 0.06 Å inwards on average.", "A learned potential (PET-OMat) gave DFT its first guess, and found no other low minimum by pushing the atoms around this vacancy."]}, "run_times": {"this_property": ["The learned potential PET-OMat, relaxations of a supercell with a vacancy (95 atoms, 1 defect position): 35 s on 16 vCPUs (AMD EPYC).", "r²SCAN relaxation in a fixed cell, 2 runs (3×3×3 k-mesh, 4 steps): 25 s (95 atoms) and 31 s (96 atoms) on 16 vCPUs (AMD EPYC).", "r²SCAN single point, 5 runs: from 9 s (24 atoms, 8×8×8 k-mesh) to 82 s (95 atoms, 128 k-points) on 16 vCPUs (AMD EPYC), summing to 3.2 min.", "r²SCAN single point (24 atoms, 108 k-points): 13 s on 4 vCPUs (AMD EPYC).", "Together these used 76 vCPU-minutes.", "Its runs, timed or not, include those on the perfect crystal, but not any shared ones behind its element's energy."]}}